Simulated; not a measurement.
{"material": "amorphous Sr₀.₈Hf₀.₂O₀.₇₃N₀.₃₁ on SiGe", "family": "amorphous insulators on silicon, germanium and other cubic channels", "design": {"channel": "SiGe", "host": "Sr", "guest": "Hf", "share": 0.2, "nitrogen": 0.3}, "what": "one cell of amorphous Sr₀.₈Hf₀.₂O₀.₇₃N₀.₃₁", "formula": "Hf10Sr40N16O36", "method": "Quenched from the melt with the learned potential PET-MAD, which also gave the vibrations, and relaxed with its cell in r²SCAN (our DFT code). The gap with vibrations is from one snapshot, so its difference from the gap at rest is noisy. A gap is at Γ. It passes over one filled level for every 20 anions, and up to as many empty ones that are spread over fewer than ten atoms. Our DFT code is version 0.2.0, and VASP is version 6.6.1, in our patched build r10. PET-MAD gives forces in two ways, as the gradient of its energy and by a quicker direct prediction, which needn't agree with it. This cell was quenched with the gradient, and the glasses in the method's own check against measurements with the direct forces. The optical permittivity is from r²SCAN in VASP.", "check_against_measurements": {"summary": "This method failed its check, against internal photoemission from one group on 12 channels and photoemission from seven groups on silicon. Between channels, a change in the insulator's conduction edge over the channel's valence edge was 0.68 eV off (root mean square), where 0.5 was allowed and predicting no change gives 0.70. A change of insulator was 0.69 eV off for electrons, against 0.64, and 0.87 for holes, against 0.92. Without silica, both were about twice as far off as predicting no change. Against internal photoemission, the conduction edges of insulators other than silica lay 0.5 eV too low on silicon, on average, and 0.5 eV too high on germanium. Barriers for holes were 0.7 eV too high on average, and Al₂O₃'s and HfO₂'s on silicon 0.9 to 2.3 eV too high. Nine of the alloy channels weren't compared, SiGe among them. The channel's gap, which the barrier for electrons subtracts, is unchecked, as are the density, the permittivity and the bonds.", "properties": {}}, "caveats": ["By our own rule, a cell is partly crystallised if its cations' strongest Bragg peak is over half a perfect crystal's. Glassy ones have 0.15 to 0.4 of it, and some lie between.", "The hybrid's gaps of these glasses can miss those of real films by about 2 eV either way. Silica's is 9.9 eV against a measured 8.9 (Afanas'ev and Stesmans, 2000)."], "quench_ps": 13.8, "partly_crystallised": false, "density_g_cm3": 5.176, "optical_permittivity_zz": 3.923, "gap_ev": {"r2scan": 1.587, "hse06": 2.307, "dielectric_dependent_pbe0": 3.048, "dielectric_dependent_pbe0_with_vibrations": 2.737}, "cations": {"Hf": {"anions_around": 4.3, "median_bond_angstrom": 2.037}, "Sr": {"anions_around": 5.125, "median_bond_angstrom": 2.551}}, "largest_force_left_ev_angstrom": 0.057, "structure_from_learned_potential": {"lattice_angstrom": [[12.497, 0.0, 0.0], [0.0, 12.497, 0.0], [0.0, 0.0, 12.497]], "sites_fractional": [["Sr", 0.6998, 0.4085, 0.8302], ["Sr", 0.9246, 0.5562, 0.6662], ["Sr", 0.9848, 0.684, 0.0137], ["N", 0.4274, 0.3253, 0.3799], ["Sr", 0.5301, 0.7342, 0.1257], ["Sr", 0.4764, 0.5325, 0.8607], ["N", 0.7224, 0.8074, 0.6627], ["O", 0.9439, 0.8442, 0.9003], ["N", 0.7296, 0.2637, 0.6869], ["Sr", 0.1259, 0.2601, 0.0538], ["Hf", 0.8971, 0.2632, 0.7043], ["Hf", 0.4449, 0.7192, 0.3903], ["O", 0.9624, 0.8797, 0.6172], ["O", 0.1556, 0.6499, 0.8847], ["Hf", 0.0746, 0.9351, 0.9857], ["O", 0.0293, 0.1743, 0.3656], ["O", 0.3732, 0.0898, 0.3452], ["Hf", 0.0518, 0.4683, 0.2135], ["Sr", 0.7483, 0.7289, 0.2879], ["O", 0.4964, 0.0412, 0.002], ["O", 0.6127, 0.4445, 0.5292], ["O", 0.2083, 0.0349, 0.5731], ["Sr", 0.306, 0.6861, 0.6226], ["Sr", 0.8882, 0.9962, 0.7824], ["Sr", 0.3063, 0.0465, 0.9564], ["O", 0.6452, 0.8905, 0.1913], ["Sr", 0.1749, 0.4879, 0.7287], ["Sr", 0.8303, 0.1922, 0.0141], ["O", 0.7882, 0.6934, 0.0776], ["N", 0.1029, 0.6054, 0.1508], ["O", 0.0909, 0.9893, 0.8317], ["O", 0.6015, 0.8163, 0.9321], ["N", 0.7894, 0.4827, 0.2877], ["N", 0.6811, 0.2226, 0.4091], ["Sr", 0.294, 0.9313, 0.4153], ["Hf", 0.8786, 0.5117, 0.414], ["O", 0.3566, 0.5959, 0.4555], ["Hf", 0.8325, 0.8166, 0.551], ["Sr", 0.324, 0.236, 0.2274], ["Sr", 0.0269, 0.0271, 0.2336], ["Sr", 0.8692, 0.2679, 0.288], ["Sr", 0.1286, 0.1445, 0.7424], ["Sr", 0.5296, 0.7775, 0.7472], ["N", 0.577, 0.6529, 0.3294], ["O", 0.3247, 0.1375, 0.7811], ["Sr", 0.4704, 0.9809, 0.1964], ["Sr", 0.3026, 0.1883, 0.5133], ["Sr", 0.6487, 0.6294, 0.5658], ["Sr", 0.7924, 0.4913, 0.0943], ["N", 0.2155, 0.8624, 0.0066], ["N", 0.8614, 0.3912, 0.5226], ["O", 0.5438, 0.1578, 0.2257], ["O", 0.1116, 0.8785, 0.3639], ["O", 0.115, 0.0712, 0.0623], ["N", 0.8551, 0.6639, 0.4855], ["O", 0.388, 0.6481, 0.9947], ["O", 0.5184, 0.3368, 0.8498], ["O", 0.7449, 0.0247, 0.9286], ["N", 0.3787, 0.8052, 0.2693], ["N", 0.3268, 0.8074, 0.7803], ["O", 0.1947, 0.3874, 0.2007], ["O", 0.4882, 0.1298, 0.5438], ["Sr", 0.7166, 0.0412, 0.297], ["Hf", 0.7161, 0.3224, 0.5342], ["Sr", 0.5951, 0.4563, 0.3286], ["Sr", 0.357, 0.9754, 0.6817], ["N", 0.9627, 0.3724, 0.113], ["Sr", 0.0336, 0.019, 0.4963], ["Sr", 0.1845, 0.7867, 0.1955], ["Sr", 0.4235, 0.4341, 0.5646], ["O", 0.7042, 0.3388, 0.0131], ["Sr", 0.0623, 0.7012, 0.4461], ["Sr", 0.8067, 0.8921, 0.0721], ["O", 0.5511, 0.9865, 0.7576], ["O", 0.6221, 0.5979, 0.7677], ["O", 0.974, 0.1533, 0.6225], ["O", 0.106, 0.648, 0.6267], ["O", 0.766, 0.9078, 0.4381], ["O", 0.3606, 0.5267, 0.7196], ["O", 0.1766, 0.3931, 0.9108], ["Hf", 0.2797, 0.7436, 0.9174], ["Sr", 0.0868, 0.8048, 0.7496], ["O", 0.0001, 0.8698, 0.1155], ["N", 0.0377, 0.4921, 0.3788], ["Sr", 0.251, 0.4599, 0.3811], ["N", 0.455, 0.8138, 0.5302], ["Sr", 0.7596, 0.7094, 0.8622], ["O", 0.2328, 0.3618, 0.5596], ["Sr", 0.6035, 0.9503, 0.5513], ["Sr", 0.2422, 0.519, 0.0456], ["Sr", 0.0476, 0.3161, 0.5014], ["Hf", 0.5176, 0.1931, 0.3858], ["N", 0.9362, 0.2158, 0.8503], ["O", 0.0044, 0.3874, 0.7047], ["O", 0.3365, 0.2288, 0.0367], ["O", 0.8663, 0.5483, 0.8581], ["Hf", 0.5996, 0.9694, 0.9085], ["Sr", 0.5482, 0.1826, 0.724], ["O", 0.8519, 0.0906, 0.1817], ["Sr", 0.5422, 0.2357, 0.041], ["Sr", 0.986, 0.407, 0.9072], ["Sr", 0.335, 0.3052, 0.859]]}, "structure_after_r2scan": {"lattice_angstrom": [[12.847, -0.045, 0.02], [-0.045, 12.295, 0.028], [0.02, 0.028, 12.37]], "sites_fractional": [["Sr", 0.7004, 0.4115, 0.8309], ["Sr", 0.9312, 0.5614, 0.6653], ["Sr", 0.984, 0.6858, 0.0146], ["N", 0.4253, 0.3271, 0.377], ["Sr", 0.5257, 0.7318, 0.1241], ["Sr", 0.4784, 0.5336, 0.8612], ["N", 0.7224, 0.8133, 0.662], ["O", 0.946, 0.8455, 0.8983], ["N", 0.7312, 0.2616, 0.689], ["Sr", 0.1216, 0.2572, 0.0537], ["Hf", 0.8963, 0.2665, 0.7019], ["Hf", 0.4476, 0.719, 0.3894], ["O", 0.9599, 0.8799, 0.6159], ["O", 0.1595, 0.6415, 0.8761], ["Hf", 0.0752, 0.9362, 0.9848], ["O", 0.0316, 0.1749, 0.3664], ["O", 0.3755, 0.0886, 0.3482], ["Hf", 0.0548, 0.4677, 0.2141], ["Sr", 0.7427, 0.7307, 0.2868], ["O", 0.4964, 0.0397, 0.0031], ["O", 0.6132, 0.4417, 0.5322], ["O", 0.2116, 0.0289, 0.572], ["Sr", 0.3074, 0.6854, 0.6222], ["Sr", 0.8894, 0.9993, 0.7817], ["Sr", 0.3087, 0.0447, 0.9586], ["O", 0.6463, 0.8901, 0.1863], ["Sr", 0.1761, 0.4863, 0.7243], ["Sr", 0.8246, 0.1942, 0.0132], ["O", 0.7944, 0.6933, 0.0765], ["N", 0.1068, 0.6051, 0.1477], ["O", 0.0873, 0.9966, 0.8317], ["O", 0.5983, 0.8116, 0.932], ["N", 0.782, 0.4789, 0.2937], ["N", 0.6734, 0.2132, 0.4165], ["Sr", 0.2932, 0.9286, 0.4147], ["Hf", 0.8741, 0.5092, 0.4152], ["O", 0.3625, 0.5937, 0.4564], ["Hf", 0.8307, 0.8197, 0.5497], ["Sr", 0.3189, 0.2339, 0.2288], ["Sr", 0.0256, 0.0238, 0.2362], ["Sr", 0.8746, 0.267, 0.2893], ["Sr", 0.1239, 0.1605, 0.753], ["Sr", 0.5294, 0.7791, 0.7429], ["N", 0.5739, 0.6531, 0.3217], ["O", 0.3168, 0.1399, 0.7836], ["Sr", 0.475, 0.9787, 0.1984], ["Sr", 0.3017, 0.1887, 0.5184], ["Sr", 0.6523, 0.6291, 0.5679], ["Sr", 0.796, 0.4904, 0.0997], ["N", 0.2096, 0.8579, 0.999], ["N", 0.8612, 0.3838, 0.5244], ["O", 0.5459, 0.1552, 0.2287], ["O", 0.1141, 0.8802, 0.3615], ["O", 0.1239, 0.0673, 0.0686], ["N", 0.8507, 0.6631, 0.4893], ["O", 0.382, 0.6435, 0.9956], ["O", 0.5204, 0.3376, 0.8526], ["O", 0.7422, 0.022, 0.9299], ["N", 0.379, 0.8053, 0.2679], ["N", 0.3311, 0.8069, 0.7792], ["O", 0.1918, 0.3838, 0.2017], ["O", 0.481, 0.1349, 0.5504], ["Sr", 0.7145, 0.0441, 0.2945], ["Hf", 0.7154, 0.3195, 0.5351], ["Sr", 0.5932, 0.4547, 0.3295], ["Sr", 0.3603, 0.98, 0.6821], ["N", 0.9637, 0.3739, 0.1137], ["Sr", 0.0405, 0.0203, 0.5007], ["Sr", 0.1884, 0.786, 0.1925], ["Sr", 0.4268, 0.4335, 0.5635], ["O", 0.7011, 0.3419, 0.0169], ["Sr", 0.0567, 0.7035, 0.4416], ["Sr", 0.8106, 0.8939, 0.0724], ["O", 0.5513, 0.9874, 0.761], ["O", 0.6228, 0.5985, 0.7681], ["O", 0.9762, 0.1544, 0.6262], ["O", 0.1104, 0.6534, 0.6204], ["O", 0.7637, 0.9053, 0.4323], ["O", 0.3606, 0.5204, 0.7229], ["O", 0.1721, 0.3788, 0.9032], ["Hf", 0.2783, 0.7386, 0.9133], ["Sr", 0.0889, 0.8116, 0.7455], ["O", 0.0004, 0.8694, 0.1147], ["N", 0.0308, 0.4929, 0.3788], ["Sr", 0.2538, 0.4624, 0.3803], ["N", 0.4613, 0.8134, 0.5315], ["Sr", 0.759, 0.7116, 0.8606], ["O", 0.2319, 0.3648, 0.5563], ["Sr", 0.6076, 0.9558, 0.5521], ["Sr", 0.2372, 0.5125, 0.0389], ["Sr", 0.0493, 0.3199, 0.5005], ["Hf", 0.5123, 0.1918, 0.3882], ["N", 0.9326, 0.2198, 0.8511], ["O", 0.0068, 0.3893, 0.7021], ["O", 0.3395, 0.2326, 0.0387], ["O", 0.8643, 0.5485, 0.8514], ["Hf", 0.5996, 0.9674, 0.9117], ["Sr", 0.5534, 0.1853, 0.7262], ["O", 0.8542, 0.0906, 0.1823], ["Sr", 0.5399, 0.2378, 0.045], ["Sr", 0.9861, 0.4105, 0.9059], ["Sr", 0.3383, 0.3087, 0.8588]]}, "run_times": ["r²SCAN and HSE06 on the channel's crystal in our DFT code (8 atoms): 40 s on 16 vCPUs (AMD EPYC).", "melt and quench of the insulator on the channel with PET-MAD, 10 runs (223 atoms): 496 to 1,377 s each on 16 vCPUs (AMD EPYC, Intel Xeon).", "r²SCAN relaxation of the stack in our DFT code, 10 runs (223 atoms): 340 to 1,038 s each on 16 vCPUs (AMD EPYC, Intel Xeon).", "melt, quench and vibrations of the glass with PET-MAD, on its energy's gradient, 6 runs (102 atoms): 2,500 to 3,057 s each on 4 vCPUs (AMD EPYC).", "r²SCAN relaxation of the glass in our DFT code, 6 runs (102 atoms): 167 to 1,111 s each on 16 vCPUs (AMD EPYC, Intel Xeon).", "levels of the glass in our DFT code, once with HSE06 and twice with dielectric-dependent PBE0, 6 runs (102 atoms): 448 to 705 s each on 16 vCPUs (AMD EPYC, Intel Xeon)."]}